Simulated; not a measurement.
{"formula": "SrNi4O8", "space_group": "R-3m", "property": "surface energy and band edges", "of": {"face": "(0 0 0 1)", "termination": "half a plane of Sr, with 4 O at 2.01 Å beneath it as cut"}, "method": {"name": "r²SCAN+U (U = 2.4 eV on Ni) on a slab", "program": "dft"}, "notes": ["The cut leaves half of one plane on each side, and a face that ends in a whole plane can have very different values.", "The cut breaks 10.8 Sr–O (2.52 Å) bonds per nm², for the two new faces together.", "With a U, the d or f electrons at a face may have several states, and no other was sought.", "The slab is bare and stoichiometric. A learned potential (PET-OMat) chose its cut and starting positions, from which r²SCAN+U relaxed it, with its middle held.", "The remaining notes are on the crystal's structure and ground state.", "In our tests on oxides of divalent Mn or Ni, the gap in r²SCAN with a U was mostly too narrow, by up to 1.8 eV.", "r²SCAN+U can choose the wrong magnetic order, or give one to a crystal that really has none."], "caution": "Some of these results are doubtful; see the notes after them.", "structure": {"cell": {"a": 5.667, "c": 17.921}, "sites": [["Sr", "3a", 0, 0, 0], ["Ni", "3b", 0, 0, 0.5], ["Ni", "9d", 0.5, 0, 0.5], ["O", "6c", 0, 0, 0.2199], ["O", "18h", 0.1562, 0.8438, 0.1114]], "relaxed_in": "r²SCAN+U (U = 2.4 eV on Ni)", "starting_structure": "a calculated one from the Materials Project", "slab": {"atoms": 78, "thickness_A": 17.9, "surface_cell": {"a": 5.67, "b": 9.82, "gamma": 90.0}}}, "values": {"surface_energy_J_per_m2": null, "ionisation_energy_eV": null, "electron_affinity_eV": null}, "ground_state": {"method": "r²SCAN+U", "program": "dft", "energy_above_hull_meV_per_atom": 37, "magnetic_order": "antiferromagnetic"}, "notes_on_the_results": {"notes": ["The slab, or the cell that it's set against, may not have kept the crystal's state of spins and orbitals, since the slab has under a quarter of that cell's gap. So its figures are unreliable, and none is given as a value.", "The remaining notes are on the crystal's structure and ground state.", "Learned potentials relaxed some other structures of this formula and put them higher, and DFT didn't calculate them, so one may still be lower."], "on_the_method": {"known_error": "None applies, since it gives no value."}}, "run_times": {"this_property": ["The learned potential PET-OMat, first guess at the structure, which DFT may not use (26 atoms): 8 s on 4 vCPUs (Intel Xeon).", "The learned potential PET-OMat, screening and relaxations of candidate slabs, 4 runs: from 60 s (at most 96 atoms, 1 face) to 4.8 min (at most 200 atoms, 6 faces) on 16 vCPUs, summing to 9.8 min.", "r²SCAN+U single point, with its SCF unconverged, 2 runs (130 atoms, 15 k-points, spin-polarised, cell with vacuum): 61 min to 2.3 h each on 32 vCPUs (AMD EPYC).", "r²SCAN+U single point, out of memory (130 atoms, 15 k-points, spin-polarised, cell with vacuum): 11 s on 32 vCPUs (AMD EPYC).", "r²SCAN+U relaxation in a fixed cell, 4 runs (spin-polarised, cell with vacuum): from 11 min (52 atoms, 28 k-points, 4 steps) to 39 min (78 atoms, 16 k-points, 5 steps) on 16 vCPUs, summing to 83 min.", "r²SCAN+U relaxation in a fixed cell (78 atoms, 28 k-points, spin-polarised, cell with vacuum, 5 steps): 31 min on 32 vCPUs (AMD EPYC).", "r²SCAN+U single point, 5 runs (spin-polarised): from 2.8 min (26 atoms, 720 k-points) to 77 min (78 atoms, 60 k-points, cell with vacuum) on 32 vCPUs, summing to 2.0 h.", "r²SCAN+U single point, 6 runs (spin-polarised): from 32 s (26 atoms, 90 k-points) to 43 min (78 atoms, 15 k-points, cell with vacuum) on 16 vCPUs, summing to 1.7 h.", "r²SCAN+U single point with band energies, 2 runs (78 atoms, bands at 18 k-points, spin-polarised, cell with vacuum): 25 min (15 k-points) and 33 min (60 k-points) on 32 vCPUs.", "r²SCAN+U single point with band energies, 2 runs (26 atoms, bands at 1 k-point, spin-polarised): 26 s (64 k-points) and 46 s (30 k-points) on 16 vCPUs.", "HSE06 single point with band energies (26 atoms, 30 k-points, bands at 6 k-points, spin-polarised): 11 min on 16 vCPUs (AMD EPYC).", "HSE06 single point, with its SCF unconverged (52 atoms, 12 k-points, spin-polarised, cell with vacuum): 15 min on 16 vCPUs (AMD EPYC).", "HSE06 single point, unfinished, 2 runs (52 atoms, spin-polarised, cell with vacuum): 5.0 h (9 k-points) and 10 h (12 k-points) on 16 vCPUs (AMD EPYC).", "Together these used 514 vCPU-hours.", "These runs were for 3 cuts of its faces together."]}}